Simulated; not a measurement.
{"formula": "ScTiB3", "space_group": "Cmcm", "property": "electric field gradients and quadrupole couplings", "method": {"name": "r²SCAN", "program": "dft", "known_error": "In our tests on 74 crystals, 83 quadrupole couplings of various elements lay typically 10% from the measured ones, and within 25% four times in five, though small ones can be far off."}, "notes": ["The gradients are for atoms at rest. Vzz is the tensor's principal value of largest size. A coupling is the size of eQVzz/h, for the isotope's tabulated quadrupole moment Q (Stone, IAEA, INDC(NDS)-0833, 2021). A site's number counts its element's sites in the structure's order."], "caution": "Some of these results are doubtful; see the notes after them.", "values": {"sites": {"Sc": {"Vzz_1e21_V_per_m2": 1.24, "asymmetry": 0.14, "isotope": "45Sc", "quadrupole_coupling_size_MHz": 6.58, "highest_NQR_line_MHz": 1.41}, "Ti": {"Vzz_1e21_V_per_m2": 2.23, "asymmetry": 0.04, "isotope": "49Ti", "quadrupole_coupling_size_MHz": 13.3, "highest_NQR_line_MHz": 2.86}, "B1": {"Vzz_1e21_V_per_m2": 0.01}, "B2": {"Vzz_1e21_V_per_m2": 0.47, "asymmetry": 0.75, "Vzz_axis": "along a", "isotope": "11B", "quadrupole_coupling_size_MHz": 0.458, "highest_NQR_line_MHz": 0.249}, "B3": {"Vzz_1e21_V_per_m2": 0.18, "asymmetry": 0.03, "Vzz_axis": "along a", "isotope": "11B", "quadrupole_coupling_size_MHz": 0.176, "highest_NQR_line_MHz": 0.088}}}, "structure": {"cell": {"a": 3.42, "b": 19.315, "c": 3.102}, "sites": [["Sc", "4c", 0, 0.0717, 0.25], ["Ti", "4c", 0, 0.796, 0.25], ["B", "4c", 0, 0.3813, 0.25], ["B", "4c", 0, 0.477, 0.25], ["B", "4c", 0, 0.6682, 0.25]], "relaxed_in": "r²SCAN", "starting_structure": "a calculated one from the Alexandria database"}, "ground_state": {"method": "r²SCAN", "program": "dft", "energy_above_hull_meV_per_atom": 70, "magnetic_order": "none"}, "notes_on_the_results": {"notes": ["By Löwdin's projections, B1's p orbital along the axis of Vzz holds 0.85 electrons, and the two across it 0.91 each on average; B2's p orbital along the axis of Vzz holds 0.91 electrons, and the two across it 0.87 each on average; B3's p orbital along the axis of Vzz holds 0.95 electrons, and the two across it 0.92 each on average. These counts move charge from anions to cations, so they compare only between sites with like neighbours, and to about 0.03 electron. In our tests an imbalance of under 0.2 electron followed the gradient poorly.", "At Sc and Ti, a coarser mesh of k-points may change the gradient by up to a quarter, or by 0.04 × 10²¹ V/m² where it is small.", "At B1 the asymmetry comes out as 0.51, with Vzz along c, and 11B's coupling and highest NQR line as 0.0066 and 0.0035 MHz. Only Vzz is given as a value, and it shows only that the gradient is near zero, since in a metal so small a one may be mostly the k-mesh's noise."]}, "run_times": {"this_property": ["r²SCAN single point with electric field gradients, 2 runs (10 atoms): 11 s (1,920 k-points) and 13 s (3,744 k-points) on 16 vCPUs (AMD EPYC).", "r²SCAN single point (10 atoms, 880 k-points): 30 s on 4 vCPUs (Intel Xeon).", "Together these used 8.4 vCPU-minutes."]}}